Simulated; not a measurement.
{"formula": "Hf2NbGa2", "space_group": "P4/mbm", "property": "magnetic moments under pressure", "method": {"name": "r²SCAN, from cells of slightly less and more volume with the shape and atoms relaxed, at 0 K", "program": "dft", "known_error": "In our tests of r²SCAN on three strongly magnetic metals, the net moment's fall with pressure was within 12% of the measured one in two of them, but three times too small in YFe₂, and in 29 crystals whose d ln m/d ln V was 1 or more, another meta-GGA found no magnetic order in half, and typically differed by a factor of two in the rest."}, "notes": ["The values leave out spin–orbit coupling."], "caution": "The crystal's structure or ground state is in some doubt; see the notes after the results.", "structure": {"cell": {"a": 7.089, "c": 3.651}, "sites": [["Hf", "4g", 0.1778, 0.6778, 0], ["Nb", "2b", 0, 0, 0.5], ["Ga", "4h", 0.3754, 0.8754, 0.5]], "relaxed_in": "r²SCAN", "starting_structure": "a calculated one from the Alexandria database"}, "values": {"log_moment_slope_with_log_volume": 11.0, "hydrostatic_bulk_modulus_GPa": 136}, "ground_state": {"method": "r²SCAN", "program": "dft", "energy_above_hull_meV_per_atom": 57, "magnetic_order": "antiferromagnetic"}, "notes_on_the_results": {"notes": ["With 2% less and more volume (steps of 0.02 in ln V), and the shape and atoms relaxed, in the same magnetic order, the pressure changes by +2.82 and −2.60 GPa, which is a bulk modulus of 136 GPa. Each 1% of volume changes a by 0.30% and c by 0.40%.", "The integral of the spin density's size, which is 0.21 μB per atom, changes by −24.09% when squeezed and by +20.09% when stretched, so d ln m/d ln V is 11.04.", "The remaining notes are on the crystal's structure and ground state.", "DFT often gives a metal weak moments that the real one lacks, so this one's may not be real."]}, "run_times": {"this_property": ["r²SCAN relaxation in a fixed cell, 6 runs (20 atoms, 250 k-points, spin-polarised): from 34 s (1 step) to 3.2 min (3 steps) on 16 vCPUs, summing to 9.8 min."]}}